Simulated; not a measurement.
{"formula": "Ni5Pt6Sn", "space_group": "Immm", "property": "electric field gradients and quadrupole couplings", "method": {"name": "r²SCAN", "program": "our DFT code", "known_error": "In our tests on 74 crystals, none a known magnet or with a U, 83 quadrupole couplings lay typically 10% from the measured ones, but small ones can be far off, and in four salts with nearly degenerate d orbitals Fe's Mössbauer splittings were mostly 1.6 to 3 times too large."}, "notes": ["The gradients are for atoms at rest. Vzz is the tensor's principal value of largest size. A coupling is the size of eQVzz/h, for the isotope's tabulated quadrupole moment Q (Stone, IAEA, INDC(NDS)-0833, 2021). A site's number counts its element's sites in the structure's order. The gradients are calculated with harder PAW data than usual, which can change the gradients at elements other than Pt by about a tenth.", "Spin–orbit coupling is left out, which can move the gradients at and beside Pt and Sn. In our tests it moved some heavy elements' by next to nothing, and Bi's in Bi₂Se₃ by over half.", "The gradients are those of the magnetic state, whose order, uneven filling of the orbitals or slight distortion can give a site a gradient or an asymmetry that the structure's symmetry forbids. Where it makes a site's atoms differ, the largest is given. An NQR line leaves out the hyperfine field of that order, which would split it.", "The remaining notes are on the crystal's structure and ground state.", "r²SCAN can give a metal moments that are too large, or that the real one lacks, and can choose the wrong order."], "caution": "Some of these results are doubtful; see the notes after them.", "structure": {"cell": {"a": 3.921, "b": 7.227, "c": 11.705}, "sites": [["Ni", "2a", 0, 0, 0], ["Ni", "4i", 0, 0, 0.3322], ["Ni", "4j", 0.5, 0, 0.1709], ["Pt", "4h", 0, 0.2683, 0.5], ["Pt", "8l", 0, 0.242, 0.1696], ["Sn", "2d", 0.5, 0, 0.5]], "relaxed_in": "r²SCAN", "starting_structure": "a calculated one from the Alexandria database"}, "values": {"sites": {"Ni1": {"Vzz_1e21_V_per_m2": -5.24, "asymmetry": 0.07, "isotope": "61Ni", "quadrupole_coupling_size_MHz": 20.5, "highest_NQR_line_MHz": 10.3}, "Ni2": {"Vzz_1e21_V_per_m2": 4.43, "asymmetry": 0.01, "isotope": "61Ni", "quadrupole_coupling_size_MHz": 17.3, "highest_NQR_line_MHz": 8.67}, "Ni3": {"Vzz_1e21_V_per_m2": 2.51, "asymmetry": 0.26, "isotope": "61Ni", "quadrupole_coupling_size_MHz": 9.84, "highest_NQR_line_MHz": 4.97}, "Sn": {"Vzz_1e21_V_per_m2": 3.93, "asymmetry": 0.8}}}, "ground_state": {"method": "r²SCAN", "program": "our DFT code", "energy_above_hull_meV_per_atom": 27, "magnetic_order": "ferromagnetic"}, "notes_on_the_results": {"notes": ["By Löwdin's projections, Pt1's d orbitals hold 9.06 electrons, and dxy + dx²−y² − (dxz + dyz)/2 − dz² is −0.05, with z along the axis of Vzz; Pt2's d orbitals hold 9.05 electrons, and dxy + dx²−y² − (dxz + dyz)/2 − dz² is −0.06, with z along the axis of Vzz. These counts move charge from anions to cations, so they compare only between sites with like neighbours, and to about 0.03 electron. A positive imbalance makes Vzz more positive, but uneven p orbitals, which aren't counted, often outweigh it.", "The gradient at Pt1 and Pt2 is what is left of large parts that cancel. In our repeats of gradients over 0.3 × 10²¹ V/m² that passed our other checks, our DFT code's and VASP's sizes differed by over a quarter at 3 of 36 sites of Pd and 12 of 55 of Pt.", "The gradient at Ni1, Ni2 and Ni3 is less sure than the known error says. In our repeats of gradients over 0.3 × 10²¹ V/m² that passed our other checks, our DFT code's and VASP's sizes differed by over a quarter at 17 of 48 sites of Ni and 12 of 44 of Ir, against 4% of all others.", "At Ni1, Ni2, Ni3 and Sn, a coarser mesh of k-points may change the gradient by up to a quarter, or by 0.04 × 10²¹ V/m² where it is small.", "Where the asymmetry is near 1, Vzz's sign and axis say little."]}, "run_times": {"this_property": ["Our DFT code, r²SCAN single point with electric field gradients, 2 runs (12 atoms, spin-polarised, 800 eV cutoff): 2.4 min (540 k-points) and 4.3 min (1,152 k-points) on 16 vCPUs (AMD EPYC).", "Our DFT code, r²SCAN single point (12 atoms, 640 k-points, spin-polarised): 94 s on 16 vCPUs (AMD EPYC).", "Together these used 2.2 vCPU-hours."]}}